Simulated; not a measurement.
{"title": "Oxidant's insertion, on α-cristobalite SiO₂(101) with 4.9 single silanols per nm²: first SiH₂I₂ binds at O–H and loses I as HI; and in this step H₂O₂ puts one oxygen into the grafted atom's bond to H", "sort": "oxidant's insertion", "process": "Steps of this sort occur in a co-reactant's half-cycle of atomic layer deposition. These molecules and this surface are one of many combinations that were calculated for comparison, and need not be a working process.", "equation": "O–SiH₂I* + H₂O₂ → O–SiHI(OH)* + H₂O", "notation": "A star marks what is bound to the surface. The atoms before a grafted atom count the surface's hydrogens that its ligands have taken, and it may be bonded to more.", "surface": "α-cristobalite SiO₂(101) with 4.9 single silanols per nm², carrying the product of O–H* + SiH₂I₂ → O–SiH₂I* + HI. Its Si atom is bonded to one O of the face's own", "molecules": ["SiH₂I₂, diiodosilane", "H₂O₂, hydrogen peroxide"], "series": [{"series": "on α-cristobalite SiO₂(101) with 4.9 single silanols per nm²: first SiH₂I₂ binds at O–H and loses I as HI; and in this step a molecule puts one oxygen into the grafted atom's bond to H", "what_changes": "the molecule", "here": "H₂O₂"}], "method": {"slab": "The slab was cut from the bulk crystal, with two sheets of tetrahedra. Its lowest layers are held at the bulk's places, and their cut bonds are capped with H. Its top was annealed with the learned potential PET-MAD-S 1.6, and r²SCAN+rVV10 then chose among several forms. The cell has r²SCAN+rVV10's own lattice constants. For this record DFT relaxed all but the 40 held atoms of the slab's 115 (Si₃₃H₁₇O₆₄I), in a periodic cell of 12.86 by 12.86 Å at 99° (1.63 nm²) that is 25 Å high. Any DFT that went into making the slab beforehand, as for its lattice constants, was done in our DFT code, another plane-wave PAW code.", "dft": "Plane-wave PAW DFT in VASP 6.6.1, with a cutoff of 500 eV, the Γ point alone, Gaussian smearing of 0.01 eV and a dipole correction. Each gas is one molecule in a box, at the same cutoff. The PAW datasets are VASP's H_GW, I, O_GW_new and Si, whose projectors are applied in real space on slabs. Structures were converged on r²SCAN+rVV10's own forces, to 0.03 eV/Å unless a doubt says otherwise, by our optimiser, in which a learned potential only chooses the next point. Each energy is then a single point from a fresh start, with its total moment held at a whole number. Where a closed shell on a slab had orbitals that polarise easily, or a narrow gap, a start with opposed moments was tried too, and a triplet if that won, if the gap was narrow or, in r²SCAN+rVV10, if one atom had filled and empty levels close together. A molecule with a small gap was tried at other total moments. Other methods began from r²SCAN+rVV10's moments, and on a slab kept an open shell's total. The lowest state is given, and that search can miss a lower one. The values in HSE06-D3(BJ), rev-vdW-DF2 and RPBE are such single points on r²SCAN+rVV10's structures, and not those methods' own minima or saddles. RPBE has no dispersion term, so can put a state that dispersion binds, as it does a large adsorbed molecule, far too high. Short launches in RPBE start each run, seed its spins, and print the charges of r²SCAN+rVV10's orbitals, which they then hold still. Their energies and forces, of which VASP can warn, aren't used.", "search": "Paths were searched with the potential PET-MAD (PET-MAD-S 1.6, learned from r²SCAN without spin), with D3(BJ) added. From 2 choices of reacting atoms it relaxed 224 poses with the bonds half made, tried to climb from 44 of them to saddles, and drove the bonds from 20 other starts, and found 3 paths, repeats included. A second learned potential made 184 further searches for saddles and relaxed 200 poses of the adsorbed gas. The path that is given began as the second potential's proposal. 5 of the lowest paths were then tried in DFT. The record gives one that runs downhill from the gas if there is one, and otherwise the lowest, preferring those without side reactions. Each saddle has a negative curvature in DFT, and was followed down on both sides. A lower path, or another reaction altogether, may exist. Any barrier between the gas and the path's start wasn't searched for in DFT.", "clusters": "A value “on a cluster” is the slab's in HSE06-D3(BJ), plus the named method's less HSE06-D3(BJ)'s on H5IO3Si, which is cut from each structure around the reacting atoms, with H on its 1 cut bonds. A gas is its own cluster. Those runs are PySCF's, all-electron and scalar-relativistic (X2C), with density fitting and no counterpoise correction. The functionals are in x2c-TZVPPall with added diffuse functions, and the VV10 and rVV10 terms are evaluated on densities that were converged without them. CCSD(T) is on restricted Hartree–Fock orbitals in x2c-TZVPPall, with a frozen core, and without the empty natural orbitals that MP2 and HSE06 hardly fill. MP2 adds those orbitals and the step to x2c-QZVPPall with diffuse functions, without extrapolating. Whatever the cluster leaves out, such as most of a molecule's binding by dispersion, stays the hybrid's. As a test of the cut, the change from r²SCAN+rVV10 to HSE06-D3(BJ) in the reaction energy differs by 0.03 eV between cluster and slab, or 1% of that value. In six other cases, ωB97M-V's values on a cluster lay a mean 0.07 eV (6%) from its values on the whole slab in our DFT code, mostly binding more, and 0.19 eV (25%) for one adsorption.", "zero_point_terms": "They are harmonic, from the vibrations of 9 atoms at and around the reacting bonds, with all the others held. Each is for r²SCAN+rVV10's own states, and needn't suit a method whose value is between others. DFT's are from central differences of 0.03 Å, which soften the turning of an X–H, so that a free H₂'s or HF's reads up to about 200i cm⁻¹. "}, "known_errors": ["This sort of step hasn't been checked against measurements. Where 17 of our saddles' energies from the gas were set against experiments, mostly for small molecules on silicon and metals, r²SCAN+rVV10 was off by 0.38 eV on average (70% of their mean size), and too low in 16. On the same structures the error was 0.30 eV (55%) in rev-vdW-DF2, 0.28 eV (51%) in RPBE. These checks, and any counts of repeated searches, are from calculations in our DFT code, another code. On our DFT code's structures for 81 cases, VASP's barriers and energies differed from that code's by a mean 0.016 eV in r²SCAN+rVV10 (1.4% of their mean size), by 0.009 eV or less in HSE06-D3(BJ) and RPBE (under 1%), and by 0.031 eV in rev-vdW-DF2 (3%). In the 38 quickest of 64 cases that were repeated whole, r²SCAN+rVV10's values differed by a median 0.013 eV (1%). But three of those searches ended with another path or site, and had values up to fourfold, or 1.5 eV, apart.", "In 97 random steps of this kind, searched with one potential, a second search with twice the tries found a path more than 0.1 eV lower, or one with no barrier, in 16, where barriers averaged 0.9 eV. Three slower ones hadn't ended, and neither search can find a mechanism that wasn't among its routes.", "In our DFT code, a finer k-mesh moved barriers and reaction energies by under 0.01 eV on average (under 1%), and by 0.17 eV at most.", "Energies are electronic ones, extrapolated to no smearing, with no zero-point, thermal or entropy terms and no spin–orbit coupling. They hold for this slab and coverage, and the slab's size wasn't varied for this case."], "doubts": ["Some of these results are doubtful; see the notes after them."], "reacting_bonds": {"site_and_mechanism": "with the oxygen entering the bond", "bonds_to_form": ["Si112–O116", "H114–O116", "H118–O117"], "bonds_to_break": ["Si112–H114", "O116–O117", "O116–H118"]}, "outcome": "Two saddles were found on the path. The path's largest rise is from intermediate 1 to saddle 2.", "values": [{"quantity": "barrier", "definition": "The energy of saddle 1 less that of the adsorbed complex. The path itself starts 0.07 eV above the latter, and no barrier between those two was calculated. The barrier leaves out saddle 2, since the gas's O–O bond has already parted in intermediate 1, which lies 5.5 eV below the reactants in r²SCAN+rVV10.", "eV": {"r²SCAN+rVV10": 0.54, "CCSD(T) on a cluster": null, "HSE06-D3(BJ)": 1.03, "rev-vdW-DF2": 0.38, "RPBE": 0.59, "ωB97M-V on a cluster": null}, "agreement": "The slab's 3 methods with dispersion span 0.65 eV, or 120% of r²SCAN+rVV10's value.", "zero_point_term_to_add_eV": {"r²SCAN+rVV10": -0.09}}, {"quantity": "saddle's energy from the gas", "definition": "The energy of saddle 1 less that of the reactants apart. It's negative where the saddle lies below the gas's level.", "eV": {"r²SCAN+rVV10": -0.18, "CCSD(T) on a cluster": null, "HSE06-D3(BJ)": 0.35, "rev-vdW-DF2": -0.29, "RPBE": 0.4, "ωB97M-V on a cluster": null}, "agreement": "The slab's 3 methods with dispersion disagree on the sign, and span 0.64 eV, or 356% of r²SCAN+rVV10's value. RPBE, without dispersion, has the opposite sign to r²SCAN+rVV10.", "zero_point_term_to_add_eV": {"r²SCAN+rVV10": -0.02}}, {"quantity": "reverse barrier", "definition": "The energy of saddle 1 less that of the path's end. It's the largest such rise on the way back from the path's end.", "eV": {"r²SCAN+rVV10": 5.53, "CCSD(T) on a cluster": null, "HSE06-D3(BJ)": 6.0, "rev-vdW-DF2": 5.09, "RPBE": 5.07, "ωB97M-V on a cluster": null}, "agreement": "The slab's 3 methods with dispersion span 0.91 eV, or 16% of r²SCAN+rVV10's value.", "zero_point_term_to_add_eV": {"r²SCAN+rVV10": -0.17}}, {"quantity": "largest rise, with further reactions"}, {"quantity": "adsorption energy", "definition": "The energy of the adsorbed complex less that of the reactants apart. It's negative where the gas binds, before it reacts. Only places near the reacting sites were searched.", "eV": {"r²SCAN+rVV10": -0.72, "CCSD(T) on a cluster": -0.68, "HSE06-D3(BJ)": -0.68, "rev-vdW-DF2": -0.68, "RPBE": -0.19, "ωB97M-V on a cluster": -0.7}, "agreement": "The slab's 3 methods with dispersion agree on the sign, and span 0.04 eV, or 6% of r²SCAN+rVV10's value. RPBE, without dispersion, has the same sign as r²SCAN+rVV10.", "zero_point_term_to_add_eV": {"r²SCAN+rVV10": 0.07}}, {"quantity": "reaction energy", "definition": "The energy of the products apart less that of the reactants apart. It's negative where the step releases energy. The surface after was relaxed from this path's end, and may not be in its lowest form.", "eV": {"r²SCAN+rVV10": -4.96, "CCSD(T) on a cluster": -5.07, "HSE06-D3(BJ)": -4.95, "rev-vdW-DF2": -4.68, "RPBE": -4.34, "ωB97M-V on a cluster": -5.02}, "agreement": "The slab's 3 methods with dispersion agree on the sign, and span 0.28 eV, or 6% of r²SCAN+rVV10's value. RPBE, without dispersion, has the same sign as r²SCAN+rVV10.", "zero_point_term_to_add_eV": {"r²SCAN+rVV10": 0.05}}, {"quantity": "reaction energy before anything leaves", "definition": "The energy of the path's end less that of the reactants apart.", "eV": {"r²SCAN+rVV10": -5.71, "CCSD(T) on a cluster": -5.76, "HSE06-D3(BJ)": -5.65, "rev-vdW-DF2": -5.38, "RPBE": -4.68, "ωB97M-V on a cluster": -5.73}, "agreement": "The slab's 3 methods with dispersion agree on the sign, and span 0.33 eV, or 6% of r²SCAN+rVV10's value. RPBE, without dispersion, has the same sign as r²SCAN+rVV10.", "zero_point_term_to_add_eV": {"r²SCAN+rVV10": 0.14}}, {"quantity": "desorption energy of what leaves", "definition": "The energy of the products apart less that of the path's end. It includes the surface's relaxation afterwards, and no barrier to it was searched for.", "eV": {"r²SCAN+rVV10": 0.76, "CCSD(T) on a cluster": 0.69, "HSE06-D3(BJ)": 0.7, "rev-vdW-DF2": 0.7, "RPBE": 0.34, "ωB97M-V on a cluster": 0.71}, "agreement": "The slab's 3 methods with dispersion agree on the sign, and span 0.06 eV, or 8% of r²SCAN+rVV10's value. RPBE, without dispersion, has the same sign as r²SCAN+rVV10.", "zero_point_term_to_add_eV": {"r²SCAN+rVV10": -0.09}}], "rate_constants": {"about": "log₁₀ of rates in s⁻¹ over one saddle at one site, by harmonic transition-state theory. Each takes its method's energies, and r²SCAN+rVV10's quantum vibrations of the atoms that the zero-point terms cover, with those under 50 cm⁻¹ raised to that. The spread is that of the methods with dispersion. It isn't the whole error, since tunnelling, other paths, anharmonic motion and the other atoms' entropy are left out. None is given where a barrier is too low for the theory, or from a molecule that the method binds by under 3kT. They haven't been checked against measurements, and aren't rates of growth or etching.", "tables": [{"of": "From the gas over saddle 1. It's for a free site and an ideal gas at 1 Torr, and holds while adsorbed molecules mostly desorb again. None is given where they would mostly fill the site.", "rates": [{"celsius": 100, "log10_per_second": {"r²SCAN+rVV10": 3.5, "HSE06-D3(BJ)": -3.7, "rev-vdW-DF2": 5.0, "RPBE": -4.4}, "spread_in_decades": 8.7}, {"celsius": 200, "log10_per_second": {"r²SCAN+rVV10": 2.9, "HSE06-D3(BJ)": -2.8, "rev-vdW-DF2": 4.1, "RPBE": -3.3}, "spread_in_decades": 6.9}, {"celsius": 300, "log10_per_second": {"r²SCAN+rVV10": 2.6, "HSE06-D3(BJ)": -2.1, "rev-vdW-DF2": 3.5, "RPBE": -2.5}, "spread_in_decades": 5.6}, {"celsius": 400, "log10_per_second": {"r²SCAN+rVV10": 2.4, "HSE06-D3(BJ)": -1.6, "rev-vdW-DF2": 3.2, "RPBE": -2.0}, "spread_in_decades": 4.8}]}, {"of": "From the adsorbed complex over saddle 1. The molecule can desorb instead, so this doesn't rank gases by how readily they react. Another stretch of the step rises by more than this barrier, so the whole step can be slower.", "rates": [{"celsius": 100, "log10_per_second": {"r²SCAN+rVV10": 5.7, "HSE06-D3(BJ)": -0.8, "rev-vdW-DF2": 7.9, "RPBE": 5.1}, "spread_in_decades": 8.7}, {"celsius": 200, "log10_per_second": {"r²SCAN+rVV10": 7.0, "HSE06-D3(BJ)": 1.9, "rev-vdW-DF2": 8.7, "RPBE": null}, "spread_in_decades": 6.8}, {"celsius": 300, "log10_per_second": {"r²SCAN+rVV10": 7.9, "HSE06-D3(BJ)": 3.6, "rev-vdW-DF2": 9.3, "RPBE": null}, "spread_in_decades": 5.7}, {"celsius": 400, "log10_per_second": {"r²SCAN+rVV10": 8.5, "HSE06-D3(BJ)": 4.8, "rev-vdW-DF2": 9.7, "RPBE": null}, "spread_in_decades": 4.9}]}, {"of": "Backwards from the path's end over saddle 1. The molecule can desorb instead, so this doesn't rank gases by how readily they react.", "rates": [{"celsius": 100, "log10_per_second": {"r²SCAN+rVV10": -60.1, "HSE06-D3(BJ)": -66.4, "rev-vdW-DF2": -54.1, "RPBE": -53.9}, "spread_in_decades": 12.3}, {"celsius": 200, "log10_per_second": {"r²SCAN+rVV10": -44.8, "HSE06-D3(BJ)": -49.8, "rev-vdW-DF2": -40.0, "RPBE": -39.9}, "spread_in_decades": 9.8}, {"celsius": 300, "log10_per_second": {"r²SCAN+rVV10": -34.8, "HSE06-D3(BJ)": -38.9, "rev-vdW-DF2": -30.9, "RPBE": -30.7}, "spread_in_decades": 8.0}, {"celsius": 400, "log10_per_second": {"r²SCAN+rVV10": -27.8, "HSE06-D3(BJ)": -31.3, "rev-vdW-DF2": -24.4, "RPBE": -24.3}, "spread_in_decades": 6.9}]}]}, "notes": ["Where two minima follow each other on the path, the saddle between them wasn't located. They can differ in conformation or in bonding.", "A separate search over sites and conformers found no product of this equation alone that lies more than 0.05 eV below this path's.", "CCSD(T) on a cluster gave no energy for saddle 1. A closed shell or a doublet on the cluster can't stand for the slab's spin.", "ωB97M-V on a cluster gave no energy for saddle 1. A closed shell or a doublet on the cluster can't stand for the slab's spin.", "HSE06-D3(BJ)'s exact exchange is on VASP's coarser grid (PRECFOCK = Fast). "], "states": {"about": "All of these are r²SCAN+rVV10's, unless a key names another method. An atom's number is its place in the cell, and a bonded neighbour is any atom within about 1.3 times the sum of the covalent radii, which at a saddle can be a mere contact. Energies count from the surface before the step, with any arriving gas far away. An imaginary wavenumber is from DFT's curvature along a direction that the optimiser's model gave, so its size is roughly a lower limit. Stiff vibrations are the harmonic ones above 1300 cm⁻¹, of the atoms around the reacting bonds alone. A slab's gap and edges are those of the whole thin slab at its k-points, surface states and underside included, so they aren't the material's own. Where a molecule has no bound empty level, its LUMO is a state of its box. The dipole is the whole cell's, and is positive where its positive end is on top. Bader's charges are from VASP's smooth valence density, in basins that critic2 found, and in tests lay up to 0.23 e from those of our DFT code (about 6% of Si's, and 10% of H's). ", "in_order": [{"state": "the surface before the step", "is": "a minimum", "lengths_Å": {"Si112–H114": 1.47}, "stiff_vibrations_per_cm": [2262, 2278], "bonded_neighbours_Å": {"Si112": "H113 1.47, H114 1.47, O105 1.61, I115 2.47", "H114": "Si112 1.47"}, "bader_charges_e": {"Si112": 2.68, "H114": -0.62}, "gap_eV": {"r²SCAN+rVV10": 5.65, "HSE06-D3(BJ)": 6.28}, "band_edges_from_the_vacuum_eV": {"r²SCAN+rVV10": {"highest_filled": -7.12, "lowest_empty": -1.46}, "HSE06-D3(BJ)": {"highest_filled": -7.59, "lowest_empty": -1.31}}, "dipole_e_Å": 0.01}, {"state": "the arriving gas", "is": "a molecule of H₂O₂", "lengths_Å": {"H118–O117": 1.88, "O116–O117": 1.45, "O116–H118": 0.97}, "stiff_vibrations_per_cm": [1327, 1430, 3727, 3729], "bonded_neighbours_Å": {"O116": "H118 0.97, O117 1.45", "O117": "H119 0.97, O116 1.45", "H118": "O116 0.97"}, "bader_charges_e": {"O116": -0.61, "O117": -0.62, "H118": 0.61}, "homo_lumo_gap_eV": {"r²SCAN+rVV10": 5.93, "HSE06-D3(BJ)": 7.35}}, {"state": "the adsorbed complex", "is": "a minimum off the path, the lowest that was found with the gas whole, which may lie at another site", "energy_eV": -0.72, "lengths_Å": {"H118–O117": 1.89, "O116–O117": 1.45, "O116–H118": 0.97, "H119–O97": 1.72, "O116–H102": 1.86}, "stiff_vibrations_per_cm": [1341, 1547, 2274, 2303, 3305, 3727], "bonded_neighbours_Å": {"O97": "H101 0.97, Si73 1.64", "H102": "O98 0.97", "O116": "H118 0.97, O117 1.45", "O117": "H119 0.99, O116 1.45", "H118": "O116 0.97", "H119": "O117 0.99"}, "bader_charges_e": {"O97": -1.48, "H102": 0.68, "O116": -0.66, "O117": -0.64, "H118": 0.64, "H119": 0.66, "sum over the atoms from the gas": 0.0}, "gap_eV": {"r²SCAN+rVV10": 5.22, "HSE06-D3(BJ)": 6.02}, "dipole_e_Å": 0.12}, {"state": "the path's start", "is": "a minimum", "energy_eV": -0.66, "lengths_Å": {"Si112–O116": 2.98, "H114–O116": 2.52, "H118–O117": 1.9, "Si112–H114": 1.47, "O116–O117": 1.45, "O116–H118": 0.98}}, {"state": "saddle 1", "is": "a saddle", "energy_eV": -0.18, "lengths_Å": {"Si112–O116": 1.77, "H114–O116": 1.74, "H118–O117": 2.09, "Si112–H114": 1.57, "O116–O117": 1.83, "O116–H118": 1.01}, "angles_deg": {"H114–Si112–O116": 62, "O117–O116–Si112": 123, "H118–O116–Si112": 113, "Si112–H114–O116": 64, "O117–O116–H114": 173, "H118–O116–H114": 86, "O116–O117–H118": 29, "O116–H118–O117": 61}, "stiff_vibrations_per_cm": [1806, 2297, 2952, 3767], "bonded_neighbours_Å": {"Si112": "H113 1.47, H114 1.57, O105 1.61, O116 1.77, I115 2.56", "H114": "Si112 1.57", "O116": "H118 1.01, Si112 1.77", "O117": "H119 0.97", "H118": "O116 1.01"}, "bader_charges_e": {"Si112": 2.78, "H114": -0.35, "O116": -0.99, "O117": -0.88, "H118": 0.71}, "gap_eV": {"r²SCAN+rVV10": 2.0, "HSE06-D3(BJ)": 2.56}, "dipole_e_Å": 0.04}, {"state": "intermediate 1", "is": "a minimum", "energy_eV": -5.5, "lengths_Å": {"Si112–O116": 1.62, "H114–O116": 2.41, "H118–O117": 2.96, "Si112–H114": 3.07, "O116–O117": 2.69, "O116–H118": 0.98}, "stiff_vibrations_per_cm": [2266, 2316, 3523, 3825], "bonded_neighbours_Å": {"Si112": "H113 1.46, O105 1.61, O116 1.62, O117 1.66", "H114": "I115 1.62", "O116": "H118 0.98, Si112 1.62", "O117": "H119 0.96, Si112 1.66", "H118": "O116 0.98"}, "bader_charges_e": {"Si112": 3.08, "H114": 0.01, "O116": -1.5, "O117": -1.47, "H118": 0.69}, "gap_eV": {"r²SCAN+rVV10": 5.23, "HSE06-D3(BJ)": 5.86}, "dipole_e_Å": 0.02, "other_bonds_since_the_reactants": "Si112–O117 and H114–I115 formed, and Si112–I115 parted"}, {"state": "intermediate 2", "is": "a minimum", "energy_eV": -5.47, "lengths_Å": {"Si112–O116": 1.63, "H114–O116": 1.79, "H118–O117": 2.98, "Si112–H114": 2.9, "O116–O117": 2.71, "O116–H118": 0.98}, "other_bonds_since_the_reactants": "Si112–O117 and H114–I115 formed, and Si112–I115 parted"}, {"state": "saddle 2", "is": "a saddle", "energy_eV": -4.09, "lengths_Å": {"Si112–O116": 1.74, "H114–O116": 0.99, "H118–O117": 1.32, "Si112–H114": 2.43, "O116–O117": 2.22, "O116–H118": 1.16}, "angles_deg": {"H114–Si112–O116": 20, "O117–O116–Si112": 56, "H118–O116–Si112": 84, "Si112–H114–O116": 36, "O117–O116–H114": 147, "H118–O116–H114": 128, "O116–O117–H118": 25, "O116–H118–O117": 126}, "imaginary_wavenumber_per_cm": 1120, "stiff_vibrations_per_cm": [1377, 1965, 2254, 3377, 3790], "bonded_neighbours_Å": {"Si112": "H113 1.47, O105 1.62, O116 1.74, O117 1.91, I115 2.59", "H114": "O116 0.99", "O116": "H114 0.99, H118 1.16, Si112 1.74", "O117": "H119 0.96, Si112 1.91", "H118": "O116 1.16"}, "bader_charges_e": {"Si112": 2.89, "H114": 0.71, "O116": -1.46, "O117": -1.37, "H118": 0.67}, "gap_eV": {"r²SCAN+rVV10": 4.51, "HSE06-D3(BJ)": 5.07}, "dipole_e_Å": 0.1}, {"state": "the path's end", "is": "a minimum", "energy_eV": -5.71, "lengths_Å": {"Si112–O116": 1.64, "H114–O116": 0.98, "H118–O117": 0.98, "Si112–H114": 2.3, "O116–O117": 3.37, "O116–H118": 3.02}, "stiff_vibrations_per_cm": [1643, 2313, 3423, 3498, 3820], "bonded_neighbours_Å": {"Si112": "H113 1.46, O105 1.62, O116 1.64, I115 2.45", "H114": "O116 0.98", "O116": "H114 0.98, Si112 1.64", "O117": "H119 0.96, H118 0.98", "H118": "O117 0.98"}, "bader_charges_e": {"Si112": 2.84, "H114": 0.7, "O116": -1.5, "O117": -1.26, "H118": 0.66}, "gap_eV": {"r²SCAN+rVV10": 5.46, "HSE06-D3(BJ)": 6.09}, "dipole_e_Å": 0.04}, {"state": "the surface after the step", "is": "a minimum", "lengths_Å": {"Si112–O116": 1.63, "H114–O116": 0.98, "Si112–H114": 2.3}, "stiff_vibrations_per_cm": [2293, 3418], "bonded_neighbours_Å": {"Si112": "H113 1.47, O105 1.63, O116 1.63, I115 2.44", "H114": "O116 0.98", "O116": "H114 0.98, Si112 1.63"}, "bader_charges_e": {"Si112": 2.84, "H114": 0.7, "O116": -1.5}, "gap_eV": {"r²SCAN+rVV10": 5.5, "HSE06-D3(BJ)": 6.11}, "band_edges_from_the_vacuum_eV": {"r²SCAN+rVV10": {"highest_filled": -6.98, "lowest_empty": -1.48}, "HSE06-D3(BJ)": {"highest_filled": -7.46, "lowest_empty": -1.35}}, "dipole_e_Å": -0.01}, {"state": "the leaving gas", "is": "a molecule of H₂O", "lengths_Å": {"H118–O117": 0.96}, "stiff_vibrations_per_cm": [1631, 3782, 3885], "bonded_neighbours_Å": {"O117": "H118 0.96, H119 0.96", "H118": "O117 0.96"}, "bader_charges_e": {"O117": -1.23, "H118": 0.62}, "homo_lumo_gap_eV": {"r²SCAN+rVV10": 7.19, "HSE06-D3(BJ)": 7.94}}]}, "structures": {"about": "Positions in Å of the reacting groups and the atoms that hold them, with the vacuum along +z. The slab is periodic in its plane, so two bonded atoms may be printed a cell apart. The minima and saddles are r²SCAN+rVV10's.", "the path's start": "O105 4.97 11.67 14.24; Si112 5.71 11.32 15.64; H113 4.91 11.84 16.77; H114 5.98 9.88 15.75; I115 7.93 12.38 15.76; O116 3.52 9.31 15.76; O117 2.15 9.11 15.31; H118 4.01 8.79 15.08; H119 1.79 8.62 16.06", "saddle 1": "O105 4.86 11.65 14.18; Si112 5.30 11.16 15.65; H113 4.63 11.87 16.75; H114 6.09 9.84 15.95; I115 7.70 12.03 15.85; O116 4.38 9.65 15.74; O117 2.61 9.54 15.30; H118 4.61 9.00 15.00; H119 2.32 9.35 16.21", "saddle 2": "O105 4.94 11.80 14.26; Si112 5.42 11.21 15.69; H113 4.96 11.80 16.95; H114 6.89 9.35 15.14; I115 7.79 12.26 15.82; O116 6.09 9.60 15.65; O117 3.92 10.03 15.63; H118 4.99 9.28 15.47; H119 3.53 9.85 16.49", "the path's end": "O105 5.05 11.64 14.28; Si112 5.92 11.07 15.53; H113 5.14 11.24 16.75; H114 7.18 9.20 15.08; I115 8.05 12.26 15.75; O116 6.27 9.48 15.32; O117 2.90 9.59 15.35; H118 3.35 8.95 14.75; H119 2.47 9.04 16.02"}, "notes_on_the_results": {"doubts": ["By intermediate 1, H114–I115 formed, and Si112–I115 parted too. The equation doesn't show that, and the energies include it."]}, "run_times": ["search for the lowest product with the learned potential PET-MAD and D3(BJ), 2 runs (117 to 119 atoms): 298 to 468 s each on 16 vCPUs (AMD EPYC, Intel Xeon).", "first guesses at the step's saddles with the learned potential PET-MAD and D3(BJ), 2 runs (117 to 119 atoms): 406 to 444 s each on 16 vCPUs (AMD EPYC).", "relaxations with a learned potential, and not DFT, 3 runs (115 to 119 atoms): 37 to 64 s each on one shared H100.", "checks of the proposed structures with the learned potential PET-MAD and D3(BJ), 3 runs (117 to 119 atoms): 38 to 152 s each on 8 vCPUs (AMD EPYC, Intel Xeon).", "search for the step's paths with the learned potential PET-MAD and D3(BJ) (119 atoms): 12,364 s on 16 vCPUs (AMD EPYC).", "searches for saddles and their ends with a learned potential, and not DFT, 3 runs (119 atoms): 59 to 704 s each on one shared H100.", "single points of a molecule or a capped cluster in HSE06-D3(BJ), ωB97M-V, r²SCAN+rVV10, in a triple-zeta basis, in PySCF, 8 runs (3 to 10 atoms): 8 to 55 s each on 8 vCPUs (AMD EPYC, Intel Xeon).", "CCSD(T) of a molecule or a capped cluster in a triple-zeta basis, with MP2 in a quadruple-zeta one, in PySCF, 8 runs (3 to 10 atoms): 6 to 112 s each on 8 vCPUs (AMD EPYC, Intel Xeon)."]}